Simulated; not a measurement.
{"formula": "Ba7Ca2Mn5O20", "space_group": "R-3m", "property": "lattice thermal conductivity", "of": {"temperature_K": 300}, "method": {"name": "harmonic phonons by finite displacements in r²SCAN+U", "program": "Our DFT code for the forces and phonopy 4.13 for the interpolation, with our own scripts for the force constants and sums", "known_error": "In our tests of r²SCAN, 11 of 136 crystals with a measured structure had an imaginary mode, and in 7 crystals whose lowest mode was at 20i to 73i cm⁻¹, VASP's lay within 9 cm⁻¹ of it."}, "notes": ["Its magnetic state has less symmetry than its space group, as has any distortion that comes with it, which can split modes, and where it makes two kinds of one named point, the softer is listed.", "The remaining notes are on the crystal's structure and ground state.", "In our tests on oxides, the gap in r²SCAN with a U missed measured ones by 0.5 eV on average, and was about as often too wide as too narrow.", "r²SCAN+U can choose the wrong magnetic order, or give one to a crystal that really has none."], "caution": "Some of these results are doubtful; see the notes after them.", "structure": {"cell": {"a": 5.821, "c": 51.426}, "sites": [["Ba", "3a", 0, 0, 0], ["Ba", "6c", 0, 0, 0.1457], ["Ba", "6c", 0, 0, 0.2269], ["Ba", "6c", 0, 0, 0.3882], ["Ca", "6c", 0, 0, 0.0745], ["Mn", "3b", 0, 0, 0.5], ["Mn", "6c", 0, 0, 0.3029], ["Mn", "6c", 0, 0, 0.4509], ["O", "6c", 0, 0, 0.3351], ["O", "18h", 0.1465, 0.8535, 0.4767], ["O", "18h", 0.1528, 0.8472, 0.5691], ["O", "18h", 0.1578, 0.8422, 0.7089]], "relaxed_in": "r²SCAN+U (U = 1.7 eV on Mn)", "starting_structure": "a calculated one from the Materials Project"}, "values": {"conductivity_W_per_m_K": null}, "ground_state": {"method": "r²SCAN+U", "program": "our DFT code", "energy_above_hull_meV_per_atom": 0, "magnetic_order": "antiferromagnetic"}, "notes_on_the_results": {"notes": ["No conductivity was calculated, since the Boltzmann equation needs every phonon to be real.", "There are imaginary modes at 2 of the 6 wavevectors that were calculated. The lowest calculated mode is 29i cm⁻¹ at Γ. It has 65% of its kinetic energy on Ba and 33% on O, and moves the atoms mostly perpendicular to c. O moves furthest. So the crystal would distort at 0 K, unless zero-point motion prevents it. Heat can make such a structure stable, which harmonic phonons can't show."]}, "run_times": {"this_property": ["Our DFT code, r²SCAN+U single point, 269 runs (spin-polarised): from 1.9 min (68 atoms, 32 k-points) to 13 min (136 atoms, 16 k-points) on 16 vCPUs (AMD EPYC), summing to 25 h.", "Our DFT code, PBEsol+U single point, 3 runs (68 atoms, spin-polarised): from 19 s to 54 s (both of those: 12 k-points) on 16 vCPUs (AMD EPYC), summing to 2.1 min.", "Our DFT code, PBEsol+U search for the lowest filling of the orbitals (68 atoms, 4 k-points, spin-polarised, light settings): 69 s on 4 vCPUs (AMD EPYC).", "Our DFT code, PBEsol+U relaxation (68 atoms, 12 k-points, spin-polarised, 7 steps): 47 s on 16 vCPUs (AMD EPYC).", "Our DFT code, PBEsol+U single point with band energies, 2 runs (68 atoms, 40 k-points, spin-polarised): 83 s (bands at 26 k-points) and 1.9 min (bands at 45 k-points) on 16 vCPUs (AMD EPYC).", "Our DFT code, PBEsol+U DFPT permittivity and Born charges with their ground state (68 atoms, 30 k-points, 48-point k-mesh for the field's response in a reduced basis, spin-polarised): 65 min on 32 vCPUs (Intel Xeon).", "phonopy, phonon spectrum and thermal properties from given force constants (34 atoms): 15 s on 4 vCPUs (AMD EPYC).", "phonopy, phonon density of states from given force constants (34 atoms): 7 s on 4 vCPUs (AMD EPYC).", "Together these used 437 vCPU-hours."]}}